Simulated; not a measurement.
{"property": "how strain changes a hop's barrier", "host": "bixbyite Sc2O3", "formula": "Sc2O3", "defect": "an interstitial Ti", "symbol": "Ti_i", "method": "Plane-wave PAW DFT, in a supercell of 160 sites with one k-point away from Γ, Gaussian smearing of 0.01 eV and no symmetry, at 0 K and without vibrations, dispersion or spin–orbit coupling. The starts are the lowest form and the highest saddle of the lowest path for long-range travel that a search with elastic bands had found in r²SCAN, without strain and with an older build. r²SCAN relaxed the atoms to 0.005 eV/Å without strain, and to 0.01 at each strain of the series. The saddle, to twice those forces, came from a minimum-mode search that tested its curvature and order once but not its ends, and was mostly followed by relaxations across that mode and our own Newton steps along it. HSE06 and PBEsol each moved the atoms again, without strain. Each method has its own lattice and elastic constants, and its cutoff's middle is 570 eV in r²SCAN, 510 eV in HSE06 and 510 eV in PBEsol. Each relaxed cell was searched for lower electronic states, with an open shell's net spin held. A strained one starts from the unstrained structure and magnetic order, so another form may come lower under strain. Dipoles come from the stress less the perfect supercell's, averaged over the defect's own symmetry. Charged formation energies have Kumagai and Oba's correction, with r²SCAN's static permittivity and its slope in the strain. Their dipoles take the band edge's own slope, in place of the program's estimated offset. A barrier is a plain difference of energies.", "known_error": "This kind missed its check against measurements. The main methods missed five measured migration volumes, all small, by 93% of their mean size on average. Only one was in a host with a gap, germanium, where r²SCAN has the right sign but over twice the size. No saddle's anisotropy was checked. A migration volume can depend on the supercell's size, mostly in oxides and Ge. In r²SCAN a larger supercell changed 13 of 77 migration volumes by over 10% and 0.5 Å³, with a median of 19% among those. Ten of them were among the 32 in oxides, and two among the five in Ge.", "definitions": "Strain and stress are positive in tension. The conventional cell's a lies along x and its b in the plane of x and y, and tensors are listed as xx, yy, zz, yz, xz and xy. The elastic dipole is minus the formation energy's slope in the strain, with the atoms' chemical potentials fixed. The relaxation volume is that energy's slope in the pressure, where 1 Å³ is 6.24 meV/GPa. It's the crystal's change of volume at a fixed number of sites. An atom's listed neighbours are only its nearest, and may leave out bonds that are over about a tenth longer. A charged defect's values depend on where its electrons go, and have the Fermi level tied to the valence band's top unless they name the conduction band. Where a strain splits either edge, dipoles and slopes take its mean. The barrier is the saddle's energy over the lowest form's, which needn't lie beside it, and leaves out the defect's formation. The migration dipole is the saddle's less the mean over the lowest form's orientations, and a positive migration volume means that pressure raises the barrier. Under biaxial strain the crystal is a film on the named plane with a free face, and under uniaxial stress a bar along the named direction with free sides, both by linear elasticity. Slopes are for the printed orientation under each equivalent plane or direction. The series takes at each sign the one that lowers the energy most, as if the defect could turn, and does so for the form and the saddle separately, so it gives the easiest copy of this hop, which needn't be enough for long-range travel. The barrier's slopes hold only while a strain splits the lowest form's orientations by less than kT.", "notes": ["This charge needn't be the stable one at a given Fermi level.", "The series changes the barrier by more than the margin at which the search met another form and another path's top. No such rival was strained, so at the larger strains this needn't be the barrier to travel.", "All the methods share a supercell and k-point that needn't have the host's symmetry. Where an unpaired electron has nearly equal orbitals to choose from, that can pick one or turn the dipole."], "host_crystal": {"space_group": "Ia-3", "a_b_c_Å": {"r²SCAN": [9.834, 9.834, 9.834], "HSE06": [9.825, 9.825, 9.825], "PBEsol": [9.788, 9.788, 9.788]}, "volume_per_atom_Å3": {"r²SCAN": 11.89, "HSE06": 11.85, "PBEsol": 11.72}, "bulk_modulus_GPa": {"r²SCAN": 182, "HSE06": 182, "PBEsol": 179}, "elastic_constants_in_r²SCAN_GPa": {"C11": 288, "C12": 129, "C44": 93}, "band_gap_eV": {"r²SCAN": 4.44, "HSE06": 5.71, "PBEsol": 3.86}, "gap_under_pressure_meV_per_GPa": {"r²SCAN": 8.3, "HSE06": 8.1, "PBEsol": 6.1}}, "lowest_form": {"charge": 2, "net_spin_μB": 2, "structure_in_r²SCAN": {"point_group_within_0.04_Å": "-3", "in_words": "One Ti lies between the sites, with 6 O at 2.09 Å and 6 Sc at 2.68 Å. The largest moments, in μB, are 1.21 on Ti.", "nearest_atoms_Å": ["Ti 0.00 0.00 0.00", "O 1.17 -0.98 -1.43", "O -0.98 1.43 -1.17", "O -1.17 0.98 1.43", "O 0.98 -1.43 1.17", "O -1.43 -1.17 -0.98", "O 1.43 1.17 0.98", "Sc -0.01 2.66 0.35", "Sc 2.66 -0.35 0.01", "Sc 0.35 0.01 2.66", "Sc 0.01 -2.66 -0.35", "Sc -2.66 0.35 -0.01", "Sc -0.35 -0.01 -2.66"]}, "Bader_charges_and_volumes_in_r²SCAN": "Ti +1.61 e and 8.5 Å³; the perfect host's O -1.40 e and 14.1 Å³; the perfect host's Sc +2.10 e and 8.6 Å³", "elastic_dipole_eV": {"r²SCAN": [12.6, 12.6, 12.6, -0.9, -0.9, 0.9], "HSE06": [12.5, 12.5, 12.5, -0.7, -0.7, 0.7], "PBEsol": [12.3, 12.3, 12.3, -1.2, -1.2, 1.2]}, "relaxation_volume_Å3": {"r²SCAN": 11.1, "HSE06": 11.0, "PBEsol": 11.0}, "relaxation_volume_with_the_Fermi_level_at_the_conduction_band_Å3": {"r²SCAN": 13.7, "HSE06": 13.6, "PBEsol": 13.0}}, "saddle": {"charge": 2, "net_spin_μB": 2, "structure_in_r²SCAN": {"point_group_within_0.04_Å": "1", "in_words": "One Ti lies between the sites, with 4 O at 1.91 to 2.09 Å and 2 Sc at 2.64 to 2.68 Å. One Sc lies between the sites, with 4 O at 1.97 to 2.15 Å, 1 O at 2.44 Å and 1 Ti at 2.64 Å. A site of Sc, which in the perfect crystal has 6 neighbours at a mean 2.12 Å, is empty, with 2 O at 1.75 to 1.81 Å and 4 O at 2.37 to 2.56 Å from its middle. The host's other largest moves are O by 0.45 Å, O by 0.37 Å, O by 0.35 Å and O by 0.33 Å. The largest moments, in μB, are 1.27 on Ti, 0.20 on Sc and 0.16 on Sc.", "nearest_atoms_Å": ["Ti -0.26 -0.33 1.33", "Sc 0.32 0.38 -1.15", "O -1.15 -1.18 -0.96", "O 1.08 1.10 0.62", "O 1.18 -1.57 1.45", "O -1.21 1.46 -1.75", "O -1.67 1.05 1.15", "O 1.54 -1.15 -1.55", "O -1.01 -1.27 3.02", "O 0.87 1.16 -3.40", "Sc -0.18 2.16 2.31"]}, "Bader_charges_and_volumes_in_r²SCAN": "Ti +1.60 e and 9.9 Å³; Sc +1.90 e and 9.2 Å³", "elastic_dipole_eV": {"r²SCAN": [19.6, 22.4, 4.1, -2.2, -4.6, -8.3], "HSE06": [19.7, 23.2, 3.5, -2.2, -5.4, -8.5], "PBEsol": [18.8, 21.6, 4.1, -1.9, -4.6, -8.0]}, "relaxation_volume_Å3": {"r²SCAN": 13.5, "HSE06": 13.6, "PBEsol": 13.3}, "relaxation_volume_with_the_Fermi_level_at_the_conduction_band_Å3": {"r²SCAN": 16.1, "HSE06": 16.2, "PBEsol": 15.2}}, "hop": {"largest_moves_between_its_ends": "Ti by (-1.2, -1.2, -1.2) Å", "barrier_eV": {"r²SCAN": 2.13, "HSE06": 2.13, "PBEsol": 2.16}, "migration_dipole_eV": {"r²SCAN": [6.9, 9.8, -8.5, -2.2, -4.6, -8.3], "HSE06": [7.3, 10.7, -9.0, -2.2, -5.4, -8.5], "PBEsol": [6.5, 9.3, -8.2, -1.9, -4.6, -8.0]}, "migration_volume_Å3": {"r²SCAN": 2.4, "HSE06": 2.6, "PBEsol": 2.3}, "slopes_of_the_barrier": {"meV_per_%_of_biaxial_strain": {"(0 0 1)": {"r²SCAN": -244, "HSE06": -258, "PBEsol": -233}, "(0 1 0)": {"r²SCAN": 104, "HSE06": 111, "PBEsol": 102}, "(1 0 0)": {"r²SCAN": 50, "HSE06": 47, "PBEsol": 49}}, "meV_per_%_of_strain_under_uniaxial_stress": {"[1 1 0]": {"r²SCAN": 10, "HSE06": 7, "PBEsol": 11}, "[1 -1 0]": {"r²SCAN": -196, "HSE06": -204, "PBEsol": -188}, "[1 0 -1]": {"r²SCAN": -17, "HSE06": -24, "PBEsol": -19}, "[1 0 1]": {"r²SCAN": 96, "HSE06": 109, "PBEsol": 96}, "[0 1 -1]": {"r²SCAN": -8, "HSE06": -10, "PBEsol": -5}, "[0 1 1]": {"r²SCAN": 46, "HSE06": 46, "PBEsol": 43}}}, "classical_rates_with_an_assumed_prefactor_of_1e13_per_s": {"at_400_°C": {"log10_of_hops_per_s": {"r²SCAN": -2.9, "HSE06": -3.0, "PBEsol": -3.1}, "factor_at_1_GPa_of_pressure": {"r²SCAN": 0.77, "HSE06": 0.75, "PBEsol": 0.78}, "range_of_the_methods_in_decades": 0.2}}}, "agreement_of_the_methods": "Each of the defect's volumes and slopes has 3 methods. Of the 14 that aren't close to zero, they agree on every sign, and their range is a median 8% of the largest size.", "series_in_r²SCAN": {"hydrostatic_pressure": {"volume_change_%": [-1.5, 0.0, 1.5], "pressure_GPa": [2.83, 0.0, -2.64], "lowest_form": {"mean_distance_from_Ti_to_its_6_nearest_O_Å": [2.087, 2.094, 2.1]}, "saddle": {"mean_distance_from_Ti_to_its_4_nearest_O_Å": [2.008, 2.014, 2.02]}, "barrier_eV": [2.165, 2.126, 2.084]}, "biaxial_strain_on_(0 0 1)_unless_another_is_named": {"strain_%": [-2.0, -1.0, 0.0, 1.0, 2.0], "stress_GPa": [-6.42, -3.11, 0.0, 2.92, 5.64], "volume_change_per_unit_strain": 1.1, "lowest_form": {"mean_distance_from_Ti_to_its_6_nearest_O_Å": [2.083, 2.089, 2.094, 2.098, 2.103]}, "saddle": {"plane": ["(0 1 0)", "(0 1 0)", null, "(0 0 1)", "(0 0 1)"], "mean_distance_from_Ti_to_its_4_nearest_O_Å": [2.018, 2.016, 2.014, 2.027, 2.037]}, "barrier_eV": [1.884, 2.013, 2.126, 1.869, 1.599]}, "uniaxial_stress_along_[1 1 0]_unless_another_is_named": {"strain_%": [-1.0, 0.0, 1.0], "stress_GPa": [-2.34, 0.0, 2.25], "volume_change_per_unit_strain": 0.42, "lowest_form": {"direction": ["[1 -1 0]", null, "[1 1 0]"], "mean_distance_from_Ti_to_its_6_nearest_O_Å": [2.089, 2.094, 2.092]}, "saddle": {"direction": ["[1 0 1]", null, "[1 -1 0]"], "mean_distance_from_Ti_to_its_4_nearest_O_Å": [2.019, 2.014, 2.02]}, "barrier_eV": [2.027, 2.126, 1.937]}}, "run_times": ["r²SCAN relaxation and search for lower states of the perfect supercell, in the DFT code (160 atoms): 311 s on 8 vCPUs (AMD EPYC).", "r²SCAN relaxation and search for lower states, in the DFT code (161 atoms): 563 s on 8 vCPUs (AMD EPYC 9755).", "r²SCAN relaxations and searches for lower states under strain of the perfect supercell, in the DFT code, 6 runs (160 atoms): 551 to 1,122 s each on 8 vCPUs (AMD EPYC).", "r²SCAN relaxations and searches for lower states under strain, in the DFT code (161 atoms): 4,733 s on 8 vCPUs (AMD EPYC 9755).", "r²SCAN saddle search and search for lower states, in the DFT code (161 atoms): 3,495 s on 8 vCPUs (AMD EPYC 9755).", "r²SCAN saddle searches and searches for lower states under strain, in the DFT code (161 atoms): 8,533 s on 8 vCPUs (AMD EPYC 9755).", "HSE06 relaxation and search for lower states of the perfect supercell, in the DFT code (160 atoms): 33 s on one H200.", "HSE06 relaxation and search for lower states, in the DFT code (161 atoms): 42 s on one H100.", "HSE06 saddle search and search for lower states, in the DFT code (161 atoms): 55 s on one H100.", "PBEsol relaxation and search for lower states of the perfect supercell, in the DFT code (160 atoms): 114 s on 8 vCPUs (AMD EPYC).", "PBEsol relaxation and search for lower states, in the DFT code (161 atoms): 342 s on 8 vCPUs (AMD EPYC 9755).", "PBEsol saddle search and search for lower states, in the DFT code (161 atoms): 1,639 s on 8 vCPUs (AMD EPYC 9755)."]}